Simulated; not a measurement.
{"formula": "AlSiSe3", "space_group": "P-31m", "property": "point defect", "of": {"defect": "F on Se's site"}, "method": {"name": "r²SCAN+rVV10 supercell at one k-point, searched from several starting structures in PBEsol, corrected for its size, and set against HSE06's band edges", "program": "VASP 6.6.1, with our DFT code for the band edges and the permittivity, and pydefect 0.10.1 for the correction"}, "notes": ["Charges from +1 to −1 were calculated, in a supercell of 60 atoms whose images lie 10.9 Å apart. There, at one mean-value k-point, away from Γ, VASP relaxed eleven defect structures with PBEsol, and then, with r²SCAN+rVV10, the best at each charge that the defect held. A relaxation stops, often at its first step in the second functional, once it is predicted to gain under 4 meV more in the first or 8 meV in the second, and that gain is counted. One that runs out of steps may have up to 50 meV left. The size correction (after Kumagai and Oba) uses a static permittivity of 5.2 to 13.8 by axis.", "F₂ is taken as no richer than at 1000 K and 1 bar, and all else is at 0 K.", "The remaining notes are on the crystal's structure and ground state.", "The gap in r²SCAN+rVV10 is typically 20 to 30% too narrow, by our tests."], "caution": "Some of these results are doubtful; see the notes after them.", "structure": {"cell": {"a": 6.278, "c": 6.681}, "sites": [["Al", "2c", "1/3", "2/3", 0], ["Si", "2e", 0, 0, 0.1672], ["Se", "6k", 0.3541, 0, 0.2447]], "relaxed_in": "r²SCAN+rVV10", "starting_structure": "a calculated one, made by putting other elements into a structure from the Materials Project or the Crystallography Open Database and relaxing it with the learned potential PET-OMat"}, "values": {"host_band_gap_eV": 2.51, "stable_charges": [1, -1], "further_charges_may_be_stable": true, "transition_levels": [{"charges": "+1/-1", "above_valence_band_eV": 1.34, "below_conduction_band_eV": 1.17}], "formation_energy_with_fermi_level_at_valence_band_top_eV": {"+1": 0.46, "0": 1.86, "-1": 3.15}, "formation_energy_with_fermi_level_in_mid_gap_eV": 1.72, "growth_for_these_energies": {"favours_the_defect": "most", "chemical_potentials_from_elements_at_0_K_eV": {"F": -4.76, "Se": -0.76}, "in_equilibrium_with": ["elemental Si", "solid SiSe₂ (structure by analogy)", "solid Al₂Se₃ (structure by analogy)", "solid AlF₃ from the Materials Project"]}, "capture_of_a_carrier": {"charge_before": -1, "captures": "hole", "zero_phonon_line_eV": 1.29, "relaxation_energy_eV": 0.56, "mean_phonon_energy_meV": 24, "huang_rhys_factor": 23.5, "classical_barrier_to_nonradiative_capture_eV": 0.24, "emission_peak_if_radiative_eV": 0.73, "emission_width_at_300_K_eV": 0.41}}, "ground_state": {"method": "r²SCAN+rVV10", "program": "our DFT code", "energy_above_hull_meV_per_atom": 1, "magnetic_order": "none"}, "notes_on_the_results": {"notes": ["Aligned by the mean electrostatic potential, HSE06's valence-band top lies 0.29 eV below r²SCAN+rVV10's, and its conduction-band bottom 0.12 eV above r²SCAN+rVV10's, whose gap is 2.10 eV with the supercell's settings. Unless it is said below, a deep level stays put while those edges move, so its depth changes by that edge's shift.", "The level (+1/−1) takes more than one electron at once, but there the charge 0 lies 0.06 eV higher, so near that a negative U isn't shown.", "At a charge of +1, it has 1 Si at 1.62 Å, where Se had 1 Si at 2.28 Å and 2 Al at 2.61 Å (of which 2 Al are now 3.70 Å away), and lies 1.0 Å off the site. At a charge of −1, it has 2 Al at 1.89 Å, where Se had 1 Si at 2.28 Å and 2 Al at 2.61 Å (of which 1 Si is now 2.95 Å away), and lies 1.1 Å off the site, and 2 Si atoms have moved 0.6 to 0.7 Å off their sites.", "These energies put the crystal 1 meV per atom above its competing phases of other formulas, which is within the functional's error, so it is taken as level with them, which narrows the chemical potentials' range or fixes them.", "At a charge of −1 the defect can capture a hole from the valence-band top, which frees 1.29 eV. The atoms then move, by 3.5 amu^½ Å in mass-weighted distance, and give 0.56 eV to phonons, so the emission peaks at 0.73 eV. Of that relaxation, 0.09 eV is the correction for the cell's size, mostly for the ions' polarisation beyond it. The motion and its forces are only those within the cell. By the forces that set off that motion, the phonons' mean energy is 24 meV, and so the Huang–Rhys factor is 24. That makes the band 0.27 eV wide at half its height in the cold, and 0.41 eV at 300 K. The two states' parabolas cross 0.24 eV up, which is the classical barrier to capture without light. Any error in HSE06's gap passes into these energies. This capture is at the level (0/−1), 1.29 eV above the valence-band top and 1.23 eV below the conduction-band bottom. That isn't among the levels above, since the state at a charge of 0 misses being stable by 0.06 eV where it comes nearest. In that state, with one unpaired electron and 53% of the atoms' spin on one Si, it has 2 Al at 1.91 Å, where Se had 1 Si at 2.28 Å and 2 Al at 2.61 Å (of which 1 Si is now 2.97 Å away), and lies 1.1 Å off the site. Stiff modes rule the phonons' mean energy, so the Huang–Rhys factor is a lower bound. In our tests in GaN, this method's emission peaks were 0.15 to 0.9 eV too low.", "Only the nearest neighbours are listed, so longer bonds may be left out. HSE06 often makes so wide a gap too narrow, by a few tenths of an eV or, in the widest, by over 2 eV, so levels may lie further from one edge or both than is given, and one just inside the true gap may be missed. The edges' error also passes into the formation energies of charged states, and of those with a shallow or localised carrier."], "on_the_method": {"known_error": "Twenty donors' levels were 0.15 eV from measured ones on average, but the seven deeper than 0.1 eV were 0.4 off and the worst 1.4; formation energies were 0.5 eV off for Schottky and Frenkel pairs, nearly all in halides, and a like calculation of neutral oxygen vacancies was 0.8 eV off."}}, "run_times": {"this_property": ["Our DFT code, r²SCAN single point, 2 runs (10 atoms): 6 s (4×4×4 k-mesh) and 8 s (192 k-points) on 4 vCPUs.", "Our DFT code, r²SCAN single point with band energies, 3 runs (10 atoms, 4×4×4 k-mesh): from 7 s (bands at 36 k-points) to 23 s (bands at 54 k-points) on 4 vCPUs, summing to 46 s.", "Our DFT code, HSE06 single point with band energies (10 atoms, 4×4×4 k-mesh, bands at 3 k-points): 48 s on 16 vCPUs (AMD EPYC).", "Our DFT code, r²SCAN single point with band energies (10 atoms, 96 k-points, bands at 4 k-points): 12 s on 4 vCPUs (Intel Xeon).", "Our DFT code, r²SCAN DFPT Γ-point phonons, permittivity and Born charges with their ground state (10 atoms, 81 k-points, 375-point k-mesh for the density and further k-points of its own for the field's response): 44 s on 16 vCPUs (AMD EPYC).", "pydefect, finite-size charge corrections, 11 runs: 2 to 3 s each on 4 vCPUs, summing to 23 s.", "Its runs, timed or not, include those on the perfect crystal, and any on an element, but not those behind its hull of competing phases."]}}